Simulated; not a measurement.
{"material": "amorphous SiO₂/largely crystalline HfO₂ with an oxide layer of 50% Li and 50% Lu", "family": "dipole layers between amorphous silica and largely crystalline hafnia", "design": {"dopant": "Li", "codopant": "Lu", "share": 50}, "added_cations_1e14_per_cm2": {"Li": 3.63, "Lu": 3.63}, "method": "Learned potentials made this structure. NEP89 quenched the two films, and PET-MAD relaxed them, and then, with every mass set to 25 u, melted the middle of the stack at 5000 K, held it at 3200 K for 4.5 ps, cooled it to 1400 K in 9 ps and then to 100 K, and relaxed it. r²SCAN at 500 eV (PAW, Γ point, dipole correction) then relaxed it for up to 12 steps, towards 0.12 eV/Å. Atoms tagged 0 stayed where the potentials put them, and those tagged 2 moved as one body. The undoped stacks' and crystalline oxides' values were calculated beforehand in the DFT code, with the same PAW files. A threshold shift is the vacuum step of a blank, which is the same stack with a layer of HfO₂, less this stack's.", "check_against_measurements": "This method missed its check: for six elements, differences between mean shifts were 0.32 V off, where 0.25 was allowed and predicting no change gives 0.44. That supports a large change's direction, and not its size. The other quantities are unchecked. No measured shift was compared for Li. No measured shift was compared for Lu.", "limits": "There is no silicon channel, gate metal or fixed charge, and the layer was put at the interface by hand. The potentials have no explicit long-range electrostatics. PET-MAD's energies favour large dipoles more than r²SCAN's do, so it probably exaggerates differences between layers. The slab's free faces can set its gap. The melt's height is fixed by an assumed volume for each oxide, which the added thickness mostly repeats.", "note": "This is one small glass. Its step scatters from glass to glass by 0.6 to 1.2 V, depending on the layer, so only the mean of many is a prediction. A state's shares are as the DFT code divides it among the atoms, and another division would give other shares.", "zero_of_the_shifts": "The blank only adds HfO₂ to HfO₂, which should shift nothing, yet its vacuum step lies 0.26 ± 0.05 V from that of the stack with no layer, for an unknown cause. So the zero of these shifts is unsure by about that much, and those from the blank were mostly more negative than the measured ones.", "threshold_shift_of_all_cells_V": {"mean": -0.632, "standard_error": 0.084, "cells": 128, "mean_from_the_stack_with_no_layer": -0.367}, "r2SCAN": {"vacuum_step_hafnia_less_silica_eV": -0.433, "slab_gap_eV": 4.44, "highest_filled_state_shares": {"Si": 0.0, "O": 0.95, "Hf": 0.04, "Lu": 0.0, "Li": 0.0}, "lowest_empty_state_shares": {"Si": 0.3, "O": 0.65, "Hf": 0.01, "Lu": 0.02, "Li": 0.02}, "threshold_shift_V": -0.814, "largest_force_left_eV_per_angstrom": 0.052, "dopants": {"Li": {"effective_coordination_number": 3.29, "oxygen_bond_angstrom": 1.942, "share_of_its_oxygens_on_Si": 0.57, "share_of_its_oxygens_on_Hf": 0.64}, "Lu": {"effective_coordination_number": 5.61, "oxygen_bond_angstrom": 2.225, "share_of_its_oxygens_on_Si": 0.67, "share_of_its_oxygens_on_Hf": 0.61}}, "Si_O_Si_bridges": 41, "oxygens_on_one_Si": 14, "O_O_bonds": 0}, "structure_from_the_learned_potentials": {"cell_angstrom": [10.5, 10.5, 28.0], "elements": "Si O O O O O O Si O Si O O Si O Si Si O O O O O O O Si O Si Si Si O Si O O Si O Si O O O Si Si O O O O O O Si Si O O O O O O Si Si O O O O O Si Si O O O O Si O Si O Si Hf O O Hf O O Hf Hf Hf O O Hf O O Hf O O O O O O Hf Hf O O Hf O O O O O O O O Hf O O Hf O O Hf Hf O O Hf O O O O O O Hf O Hf O O O Hf O O O Hf Hf Hf Hf O O O O O Hf Hf O Lu O Lu Li O Lu O O O Lu O Li O Li Li", "tags": "1110101010101110100110010101011000111110100101100001110011010011010000012111122211122211212122121112111211122212212212112221211112122121212122221111111111111111", "positions_angstrom": [[7.665, 3.72, 11.93], [5.803, 0.182, 11.998], [9.266, 9.582, 14.084], [4.388, 4.452, 6.009], [0.862, 9.648, 11.038], [7.135, 4.186, 5.942], [0.178, 4.92, 14.15], [8.097, 5.47, 6.318], [6.369, 0.956, 14.443], [2.338, 1.19, 5.754], [6.028, 0.944, 9.747], [5.652, 2.505, 7.387], [5.641, 7.312, 9.56], [7.065, 6.562, 9.786], [9.703, 8.05, 13.717], [0.326, 8.301, 8.379], [1.02, 2.699, 12.02], [5.387, 7.601, 7.987], [7.51, 8.94, 6.92], [1.451, 0.033, 13.344], [2.434, 7.531, 11.346], [2.685, 3.723, 7.722], [7.8, 0.941, 7.511], [1.797, 3.2, 10.674], [9.202, 10.196, 5.365], [5.708, 10.238, 13.587], [0.176, 9.542, 5.696], [3.262, 6.105, 11.309], [9.549, 5.746, 5.617], [5.192, 10.201, 10.573], [8.85, 6.82, 14.385], [5.148, 8.707, 5.725], [6.307, 1.23, 8.158], [0.181, 9.492, 7.31], [2.249, 8.926, 10.521], [3.801, 5.826, 12.797], [9.689, 8.263, 9.506], [4.446, 6.431, 10.219], [7.346, 5.126, 9.086], [5.132, 10.328, 5.981], [6.304, 3.615, 12.869], [1.743, 5.409, 5.781], [5.978, 4.854, 8.223], [2.399, 4.732, 10.896], [0.517, 6.892, 7.588], [3.067, 2.272, 9.932], [2.846, 0.582, 13.907], [0.481, 6.482, 6.014], [0.49, 7.967, 5.229], [2.345, 2.781, 5.296], [3.814, 0.568, 5.436], [5.836, 8.771, 10.236], [1.83, 8.544, 9.009], [0.671, 8.074, 14.458], [2.765, 4.144, 6.151], [6.256, 7.944, 6.656], [7.511, 4.029, 10.286], [3.146, 2.136, 13.549], [8.501, 5.274, 7.893], [6.256, 8.832, 14.02], [6.557, 0.323, 5.319], [7.849, 10.387, 6.249], [9.071, 5.212, 14.028], [8.904, 10.224, 11.23], [1.267, 0.123, 5.124], [0.898, 2.86, 9.324], [5.297, 0.058, 7.607], [2.272, 2.344, 8.467], [1.971, 1.234, 7.337], [5.749, 4.013, 6.833], [7.004, 6.656, 6.038], [9.836, 8.969, 10.958], [10.091, 2.287, 22.441], [4.384, 9.65, 17.751], [4.395, 1.998, 17.724], [0.781, 5.804, 18.669], [1.774, 9.358, 17.183], [3.693, 4.036, 22.867], [2.251, 7.535, 21.346], [4.842, 5.784, 22.433], [3.321, 3.877, 17.222], [9.734, 7.835, 12.113], [2.464, 5.776, 17.396], [10.089, 5.787, 22.449], [6.091, 5.785, 20.849], [6.133, 0.534, 22.815], [0.571, 2.428, 18.801], [2.107, 4.002, 19.18], [8.942, 7.538, 22.876], [10.318, 1.428, 14.762], [8.945, 0.543, 22.875], [2.065, 0.535, 19.214], [8.942, 4.035, 22.871], [4.84, 9.282, 22.439], [0.424, 9.42, 18.744], [0.841, 9.28, 20.864], [2.44, 0.534, 15.498], [6.847, 2.798, 15.13], [4.075, 10.08, 13.722], [0.884, 4.038, 22.814], [7.403, 7.568, 19.233], [2.624, 4.283, 15.24], [5.145, 3.665, 15.529], [3.369, 9.283, 21.052], [2.028, 7.596, 19.186], [1.808, 2.401, 17.157], [3.292, 7.813, 17.556], [8.62, 2.288, 21.052], [0.885, 0.537, 22.814], [7.506, 7.537, 21.342], [10.052, 0.714, 18.703], [3.693, 7.535, 22.866], [10.092, 9.286, 22.451], [6.3, 5.754, 18.728], [8.619, 9.289, 21.065], [3.365, 5.785, 21.05], [0.466, 10.024, 15.355], [0.848, 2.286, 20.858], [3.32, 7.482, 15.633], [6.84, 0.536, 19.133], [0.839, 5.79, 20.862], [3.372, 2.284, 21.057], [6.134, 4.042, 22.814], [6.178, 2.416, 18.652], [3.694, 0.533, 22.87], [6.188, 9.164, 18.606], [4.951, 4.34, 18.304], [7.286, 2.487, 17.008], [9.98, 7.588, 18.992], [7.507, 0.538, 21.347], [4.988, 7.29, 18.432], [8.618, 5.788, 21.061], [6.133, 7.531, 22.81], [8.744, 7.484, 17.401], [7.504, 4.038, 21.342], [3.013, 0.6, 17.467], [4.84, 2.285, 22.446], [10.092, 4.101, 18.47], [6.094, 2.291, 20.863], [7.596, 5.841, 17.249], [0.883, 7.537, 22.824], [6.094, 9.281, 20.857], [2.255, 4.035, 21.341], [2.256, 0.534, 21.343], [8.301, 4.185, 14.999], [4.302, 3.96, 13.642], [8.422, 2.301, 12.115], [1.156, 3.026, 14.306], [7.531, 9.494, 15.244], [7.322, 3.996, 19.275], [10.082, 0.984, 12.533], [3.565, 9.932, 10.567], [10.471, 6.34, 16.837], [9.835, 9.221, 16.837], [1.562, 6.256, 15.354], [7.23, 8.836, 16.996], [7.473, 0.902, 11.224], [8.562, 4.955, 12.507], [8.492, 4.14, 17.404], [4.591, 7.904, 14.322]]}, "structure_after_r2SCAN": {"cell_angstrom": [10.5, 10.5, 28.0], "elements": "Si O O O O O O Si O Si O O Si O Si Si O O O O O O O Si O Si Si Si O Si O O Si O Si O O O Si Si O O O O O O Si Si O O O O O O Si Si O O O O O Si Si O O O O Si O Si O Si Hf O O Hf O O Hf Hf Hf O O Hf O O Hf O O O O O O Hf Hf O O Hf O O O O O O O O Hf O O Hf O O Hf Hf O O Hf O O O O O O Hf O Hf O O O Hf O O O Hf Hf Hf Hf O O O O O Hf Hf O Lu O Lu Li O Lu O O O Lu O Li O Li Li", "tags": "1110101010101110100110010101011000111110100101100001110011010011010000012111122211122211212122121112111211122212212212112221211112122121212122221111111111111111", "positions_angstrom": [[8.022, 3.85, 11.867], [5.949, 0.281, 11.952], [9.683, 9.695, 13.97], [4.388, 4.452, 6.009], [0.917, 9.8, 10.956], [7.135, 4.186, 5.942], [0.654, 5.04, 14.01], [8.097, 5.47, 6.318], [6.86, 1.089, 14.315], [2.338, 1.19, 5.754], [6.063, 0.998, 9.733], [5.652, 2.505, 7.387], [5.679, 7.369, 9.56], [7.083, 6.59, 9.766], [10.098, 8.157, 13.612], [0.326, 8.301, 8.379], [1.257, 2.772, 12.049], [5.387, 7.601, 7.987], [7.51, 8.94, 6.92], [1.915, 0.148, 13.153], [2.455, 7.619, 11.321], [2.685, 3.723, 7.722], [7.8, 0.941, 7.511], [1.921, 3.264, 10.66], [9.202, 10.196, 5.365], [6.094, 10.38, 13.544], [0.176, 9.542, 5.696], [3.276, 6.192, 11.277], [9.549, 5.746, 5.617], [5.276, 10.255, 10.576], [9.292, 6.909, 14.291], [5.148, 8.707, 5.725], [6.307, 1.23, 8.158], [0.181, 9.492, 7.31], [2.296, 9.011, 10.491], [3.818, 5.916, 12.763], [9.679, 8.338, 9.483], [4.482, 6.515, 10.222], [7.358, 5.154, 9.075], [5.132, 10.328, 5.981], [6.698, 3.818, 12.844], [1.743, 5.409, 5.781], [5.978, 4.854, 8.223], [2.454, 4.829, 10.793], [0.517, 6.892, 7.588], [3.149, 2.32, 9.884], [3.26, 0.778, 13.747], [0.481, 6.482, 6.014], [0.49, 7.967, 5.229], [2.345, 2.781, 5.296], [3.814, 0.568, 5.436], [5.913, 8.828, 10.221], [1.838, 8.569, 8.999], [1.096, 8.212, 14.272], [2.765, 4.144, 6.151], [6.256, 7.944, 6.656], [7.662, 4.092, 10.26], [3.594, 2.3, 13.297], [8.501, 5.274, 7.893], [6.708, 8.978, 13.88], [6.557, 0.323, 5.319], [7.849, 10.387, 6.249], [9.551, 5.321, 13.882], [8.974, 10.318, 11.226], [1.267, 0.123, 5.124], [0.942, 2.858, 9.368], [5.297, 0.058, 7.607], [2.272, 2.344, 8.467], [1.971, 1.234, 7.337], [5.749, 4.013, 6.833], [7.004, 6.656, 6.038], [9.892, 9.078, 10.908], [10.665, 2.597, 22.246], [4.913, 9.951, 17.485], [4.859, 2.276, 17.637], [1.312, 6.1, 18.481], [2.302, 9.631, 16.938], [4.267, 4.346, 22.672], [2.824, 7.845, 21.15], [5.415, 6.094, 22.238], [3.82, 4.141, 17.119], [9.966, 7.912, 12.022], [2.994, 6.061, 17.225], [10.663, 6.097, 22.254], [6.665, 6.095, 20.654], [6.707, 0.844, 22.62], [1.076, 2.704, 18.636], [2.657, 4.278, 18.995], [9.515, 7.848, 22.681], [10.656, 1.515, 14.617], [9.518, 0.853, 22.68], [2.625, 0.802, 19.01], [9.516, 4.345, 22.676], [5.414, 9.592, 22.244], [0.989, 9.674, 18.571], [1.414, 9.59, 20.669], [2.74, 0.964, 15.299], [7.295, 2.968, 14.981], [4.492, 10.264, 13.885], [1.458, 4.348, 22.619], [7.949, 7.873, 19.032], [3.092, 4.437, 15.14], [5.599, 3.821, 15.409], [3.942, 9.593, 20.856], [2.58, 7.93, 18.98], [2.266, 2.681, 16.988], [3.829, 8.1, 17.338], [9.194, 2.598, 20.857], [1.458, 0.847, 22.619], [8.08, 7.847, 21.147], [10.605, 0.972, 18.553], [4.267, 7.845, 22.671], [10.666, 9.596, 22.256], [6.825, 6.048, 18.54], [9.193, 9.599, 20.87], [3.939, 6.095, 20.855], [0.93, 10.173, 15.192], [1.421, 2.596, 20.663], [3.816, 7.699, 15.428], [7.36, 0.832, 18.945], [1.413, 6.1, 20.667], [3.946, 2.594, 20.862], [6.708, 4.352, 22.619], [6.686, 2.71, 18.488], [4.267, 0.843, 22.675], [6.709, 9.469, 18.39], [5.486, 4.638, 18.119], [7.773, 2.706, 16.846], [10.529, 7.844, 18.839], [8.081, 0.848, 21.152], [5.524, 7.599, 18.232], [9.192, 6.098, 20.866], [6.707, 7.841, 22.615], [9.26, 7.747, 17.257], [8.078, 4.348, 21.147], [3.507, 0.885, 17.249], [5.414, 2.595, 22.251], [10.625, 4.395, 18.31], [6.668, 2.601, 20.668], [8.114, 6.116, 17.057], [1.457, 7.847, 22.628], [6.668, 9.591, 20.662], [2.829, 4.345, 21.146], [2.83, 0.844, 21.148], [8.798, 4.291, 14.857], [4.664, 4.132, 13.556], [8.718, 2.407, 12.029], [1.574, 3.098, 14.342], [7.995, 9.77, 15.066], [7.86, 4.294, 19.077], [10.364, 1.05, 12.454], [3.645, 9.98, 10.548], [11.009, 6.623, 16.663], [10.353, 9.467, 16.714], [2.094, 6.433, 15.145], [7.76, 9.115, 16.802], [7.626, 1.06, 11.176], [9.003, 5.059, 12.362], [8.979, 4.394, 17.26], [5.114, 8.047, 14.207]]}, "run_times": ["melt and quench of 2 cells with the learned potential PET-MAD, 64 runs (160 atoms): 1,886 to 5,383 s each on 4 vCPUs (AMD EPYC, Intel Xeon).", "r²SCAN relaxation, 128 runs (160 atoms): 102 to 1,441 s each on 16 vCPUs (AMD EPYC, Intel Xeon).", "HSE06 single point, 4 runs (160 atoms): 375 to 519 s each on 16 vCPUs (AMD EPYC)."]}